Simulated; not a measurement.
{"capacitor": "A film of wurtzite Al₀.₈₆B₀.₁₄N (0001), 8 cation planes thick, at the polar bulk's lattice, between Rh(111) electrodes", "model": "It's a periodic stack at 0 K, which starts as one domain with abrupt, coherent interfaces, though the search may move their outermost anions. One slab of the electrode joins the film's top to the next image's bottom, which shorts the capacitor. The cell's area is 55.8 Å², each plane has 7 of the film's cations, and the electrodes are strained onto it. The alloy is one ordered arrangement, with the same composition in every layer, and its rarer cations in zigzag chains of neighbours across the film, so its gap can differ from a random alloy's. Unless a change is named, the film starts stoichiometric, in whole bilayers. Polarisation is counted from the flat, layered form's, so it points to the metal-polar face.", "method": "Plane-wave PAW DFT in VASP 6.6.1 at 520 eV, with 4 irreducible k-points, Gaussian smearing of 0.15 eV and no spin. For each face the learned potential PET-MAD proposed structures, from a basin-hopping search of the registry and the outermost atoms' places, at one orientation of the electrode. Where it found several low ones, they were ranked by three DFT steps each, in a film of 6 cation planes whose middle was held as in the bulk. The whole stack's atoms and its third cell vector were then relaxed in r²SCAN+rVV10, with PET-MAD proposing the steps. Every other method is a single point on that structure. A barrier is the distance from the Fermi level to the film's band edge, extrapolated to its outermost cations along the straight line of the electrostatic potential at its middle's atoms, whose slope is the field. In a polar (001) fluorite that line is fitted with a tail from each face, which falls to 31% a plane, so its field is the one that the middle would have without the faces' distortions. r²SCAN+rVV10's edges are those of a crystal that repeats the film's middle, on a Γ-centred mesh and without spin–orbit coupling. Each other method's edges are those, moved by its difference from r²SCAN+rVV10 in the bulk. r²SCAN+rVV10, PBEsol, LDA and RPBE, whose gaps are too small, are each self-consistent in the whole stack, as is TASK, whose gap is wider. The values with HSE06's edges keep r²SCAN+rVV10's potential and Fermi level in the stack. The polarisation is the Berry phase of the crystal that repeats the middle, and the displacement field adds the electrons' response to the film's field, by PBEsol's optical permittivity. A layer's offset is null where it lacks a fifth or more of the bulk's anions. A contact is a pair within 1.2 times the sum of its covalent radii, and isn't a bond where anions lie between two metals.", "known_errors": "These ideal interfaces miss our marks against measured ones, which are rough, oxidised and full of defects. Our 52 barriers with HSE06's edges are a mean of 0.6 eV (28%) off, counting three that we couldn't calculate as wholly wrong, and their changes between electrodes 0.47 eV (94%), with 71% of signs right. In GaN the Fermi level always came out too near the valence band, by up to 1.2 eV. In our own tests, HSE06 in the whole stack differed from its edges alone by a mean of 0.15 eV, and by up to 0.7 (25%). An electrode twice as thick moved two stacks' barriers by up to 0.07 eV (3%), and Quantum ESPRESSO matched VASP's PBEsol barriers to a mean of 0.01 eV (under 1%). The barriers' changes on switching also miss our mark. Eight are a mean of 0.7 eV (130%) from measured ones, which is worse than guessing no change. SrRuO₃'s screening length on BaTiO₃ is 2.1 and 3.4 times two measured ones. An electrode twice as thick moved two stacks' changes by 0.05 eV (14 and 10%). Faces of nearly the same energy can have very different barriers, and the search can miss a lower one. Between HfO₂, Hf₀.₅Zr₀.₅O₂ and ZrO₂ on one electrode, beyond the usual shift between those films, 30% of the barriers differed by over 0.25 eV (14% of their mean), and the worst by 2.5 eV, which can reverse the change on switching. So such a difference may come from the face that was found, and not from the film or electrode.", "numerical_checks": "The relaxation took 5 DFT points, and left a largest force of 0.029 eV/Å. A single point with spin ended with no moment over 0.05 µB. A finer k-mesh moves PBEsol's barriers by up to 0.003 eV (0.1% of its gap), and the voltage across the film from -0.797 to -0.800 V (by 0%).", "the_film's_bulk": {"lattice": "stress-free", "atoms_in_its_cell": 28, "that_cell's_r²SCAN+rVV10_edges_A": [8.015, 8.035, 4.827], "angles_deg": [90.0, 90.0, 120.0], "gaps_eV": {"r²SCAN+rVV10": 5.15, "PBEsol": 4.47, "LDA": 4.57, "RPBE": 4.58, "TASK": 6.17, "HSE06": 5.92}, "the_polar_phase's_r²SCAN+rVV10_polarisation_across_the_film_uC_per_cm2": 138.1, "its_PBEsol_optical_permittivity": 4.79}, "the_electrodes": {"crystal": "fcc Rh", "face": "Rh(111)", "r²SCAN+rVV10_bulk_a_b_c_A": [3.795, 3.795, 3.795], "principal_strains_to_fit_the_film_percent": [-0.2, -0.5], "atomic_planes": 5, "atoms_in_its_first_plane": {"Rh": 9}}, "on_switching": {"about": "The downward state is the upward one inverted. Each polarity has its own lowest interfaces, so these include any change in their bonding or registry, which a real electrode may not follow. The effective screening length is ε₀ times the barrier's change over the displacement field's, and is negative where that bonding outweighs the imperfect screening.", "either_electrode": {"electron_barrier_with_the_polarisation_pointing_away_less_towards_it_eV": {"r²SCAN+rVV10": 0.91, "PBEsol": 0.8, "LDA": 0.82, "RPBE": 0.82, "TASK": 0.99, "the_methods_agree_in_sign": "yes", "PBEsol_on_a_finer_k-mesh": 0.8}, "r²SCAN+rVV10_effective_screening_length_A": 0.03}}, "polarised_upwards": {"outcome": "It stays polar, with 98% of the bulk's polarisation across its middle.", "between_the_outermost_cation_planes_A": 17.1, "barriers_at_the_bottom_and_top_eV": {"HSE06's edges on r²SCAN+rVV10's line-up": {"for_electrons": [3.85, 2.94], "for_holes": [1.97, 2.88]}, "r²SCAN+rVV10": {"for_electrons": [3.73, 2.82], "for_holes": [1.32, 2.23]}, "PBEsol": {"for_electrons": [3.19, 2.39], "for_holes": [1.18, 1.98]}, "LDA": {"for_electrons": [3.29, 2.47], "for_holes": [1.18, 2.0]}, "RPBE": {"for_electrons": [3.27, 2.45], "for_holes": [1.21, 2.03]}, "TASK": {"for_electrons": [4.58, 3.58], "for_holes": [1.5, 2.49]}, "PBEsol_on_a_finer_k-mesh": {"for_electrons": [3.19, 2.39], "for_holes": [1.18, 1.98]}}, "upward_field_in_the_film_MV_per_cm": {"r²SCAN+rVV10": -5.3, "PBEsol": -4.7, "LDA": -4.8, "RPBE": -4.8, "TASK": -5.8}, "r²SCAN+rVV10_in_the_middle": {"upward_polarisation_of_its_structure_at_no_field_uC_per_cm2": 135.8, "upward_displacement_field_uC_per_cm2": 133.6, "strain_across_the_film_percent": -0.2}, "r²SCAN+rVV10_cation_planes_from_the_bottom": {"height_A": [0.0, 2.41, 4.82, 7.23, 9.64, 12.05, 14.48, 17.1], "cations'_offset_above_their_layer's_anions_A": [0.5, 0.54, 0.54, 0.54, 0.54, 0.55, 0.54, 0.58], "that_offset_in_the_bulk_A": [0.56, 0.56, 0.56, 0.56, 0.56, 0.56, 0.56, 0.56], "states_at_the_Fermi_level_per_eV_and_cation": [0.011, 0.0014, 0.00017, 2.7e-05, 6.5e-05, 0.00044, 0.0051, 0.017], "cations'_mean_Bader_charge_e": [2.36, 2.36, 2.36, 2.36, 2.36, 2.36, 2.36, 2.28]}, "r²SCAN+rVV10_interfaces": {"bottom": {"outermost_cations_to_the_electrode's_first_plane_A": 2.56, "that_plane's_buckling_A": 0.24, "outermost_non-metals'_heights_beyond_those_cations_A": {"N": [0.37, 0.42, 0.52, 0.54, 0.55, 0.55, 0.56]}, "contacts_from_the_film_to_the_electrode": [{"pair": "N–Rh", "per_nm2": 12.6, "shortest_and_mean_A": [2.1, 2.17]}, {"pair": "Al–Rh", "per_nm2": 17.9, "shortest_and_mean_A": [2.68, 2.88]}], "Bader_charge_of_the_electrode's_nearer_half_e_per_nm2": 2.01, "outermost_non-metals'_mean_Bader_charges_e": {"N": -2.01}, "search": "PET-MAD relaxed 192 structures, and DFT tried 3. In J/m² over the chosen one they had 0.00, 0.03, 0.03 in r²SCAN+rVV10, roughly, and 0.00, 0.02, 0.04 on PET-MAD."}, "top": {"outermost_cations_to_the_electrode's_first_plane_A": 2.36, "that_plane's_buckling_A": 0.24, "outermost_non-metals'_heights_beyond_those_cations_A": {"N": [-0.67, -0.67, -0.67, -0.67, -0.65, -0.64, -0.08]}, "contacts_from_the_film_to_the_electrode": [{"pair": "N–Rh", "per_nm2": 1.8, "shortest_and_mean_A": [2.26, 2.26]}, {"pair": "Al–Rh", "per_nm2": 26.9, "shortest_and_mean_A": [2.45, 2.75]}], "Bader_charge_of_the_electrode's_nearer_half_e_per_nm2": -6.1, "outermost_non-metals'_mean_Bader_charges_e": {"N": -2.32}, "search": "PET-MAD relaxed 192 structures, and DFT tried 4. In J/m² over the chosen one they had 0.00, 0.02, 0.07, 0.04 in r²SCAN+rVV10, roughly, and 0.00, 0.01, 0.09, 0.13 on PET-MAD."}}, "r²SCAN+rVV10_structure": {"formula": "N56B8Al48Rh45", "cell_A": [[8.015, 0.0, 0.0], [-4.021, 6.956, 0.0], [-0.786, -3.628, 30.786]], "only_these_atoms_are_printed": "those from 0.7 Å inside the outermost cations' planes to 3.7 Å outside", "atoms_x_y_z_A": "Rh -0.48 3.03 -2.72; Rh 3.54 0.69 -2.67; Rh 4.78 2.93 -2.57; Rh -1.85 5.18 -2.55; Rh 0.80 5.46 -2.55; Rh 2.08 3.10 -2.54; Rh 0.97 0.63 -2.53; Rh 6.37 0.75 -2.48; Rh 3.51 5.36 -2.47; N 4.04 2.29 -0.56; N -1.70 4.28 -0.55; N 0.50 6.26 -0.55; N 1.25 3.31 -0.54; N 1.46 0.30 -0.52; N 7.01 1.12 -0.42; N 3.52 5.52 -0.37; Al -0.52 2.92 -0.04; Al 5.21 0.94 -0.02; Al 4.56 4.01 -0.02; Al -1.26 5.99 0.00; Al 2.27 1.89 0.00; Al 1.75 5.01 0.00; B 0.05 0.00 0.08; N 2.19 1.74 16.42; N -0.59 3.01 16.43; N -1.35 6.13 16.43; N 4.52 3.93 16.43; N 1.74 4.97 16.44; N 5.22 0.94 16.45; B 1.70 0.32 16.73; N 0.27 0.06 17.02; Al 3.97 2.22 17.07; Al 1.13 3.29 17.14; Al -1.76 4.34 17.16; Al 0.50 6.25 17.16; Al 3.47 5.27 17.19; Al 6.90 1.37 17.20; Rh 0.10 0.14 19.27; Rh 0.04 4.79 19.37; Rh 5.40 0.17 19.46; Rh 2.75 0.16 19.48; Rh -1.29 2.48 19.48; Rh 1.41 2.49 19.49; Rh 4.06 2.47 19.50; Rh 2.73 4.76 19.51; Rh -2.62 4.77 19.51"}}, "run_times": ["r²SCAN+rVV10 relaxation of the film's bulk crystal in VASP (28 atoms): 6,604 s on 32 vCPUs (AMD EPYC).", "r²SCAN+rVV10, PBEsol, LDA, RPBE, TASK band edges of the film's bulk crystal in VASP (28 atoms): 261 s on 32 vCPUs (Intel Xeon).", "HSE06 band edges of the film's bulk crystal in VASP (28 atoms): 4,354 s on 32 vCPUs (AMD EPYC).", "r²SCAN+rVV10 Berry phases and PBEsol optical permittivity of the film's bulk crystal in VASP (28 atoms): 1,156 s on 32 vCPUs (AMD EPYC).", "r²SCAN+rVV10 relaxation of an electrode's bulk crystal in VASP (4 atoms): 387 s on 16 vCPUs (AMD EPYC).", "search for an interface's structure with the learned potential PET-MAD, 2 runs (101 atoms): 583 to 630 s each on 32 vCPUs (AMD EPYC).", "first relaxation of a capacitor with the learned potential PET-MAD, 7 runs (129 to 157 atoms): 15 to 25 s each on 8 vCPUs (AMD EPYC, Intel Xeon).", "r²SCAN+rVV10 relaxation of a capacitor in VASP, with steps from PET-MAD, 7 runs (129 to 157 atoms): 1,292 to 2,722 s each on 32 vCPUs (AMD EPYC, Intel Xeon).", "r²SCAN+rVV10 single point of a capacitor in VASP, with Bader charges by critic2 (157 atoms): 1,148 s on 32 vCPUs (Intel Xeon).", "PBEsol, LDA, RPBE single points of a capacitor in VASP (157 atoms): 1,831 s on 32 vCPUs (AMD EPYC).", "PBEsol single point of a capacitor in VASP (157 atoms): 715 s on 32 vCPUs (AMD EPYC).", "r²SCAN+rVV10 single point of a capacitor with spin in VASP (157 atoms): 3,331 s on 32 vCPUs (AMD EPYC).", "TASK single point of a capacitor in VASP (157 atoms): 1,281 s on 32 vCPUs (Intel Xeon).", "r²SCAN+rVV10 band edges and Berry phase of a crystal that repeats the film's middle in VASP (28 atoms): 218 s on 32 vCPUs (AMD EPYC)."]}